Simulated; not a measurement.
{"formula": "Ti2Ni2GaSb", "space_group": "I-42d", "property": "self-trapping of a carrier as a small polaron", "of": {"carrier": "electron"}, "method": {"name": "r²SCAN supercell at one k-point, searched from several distortions in PBEsol, with the carrier's self-interaction avoided by taking its energy from an orbital of the distorted, neutral cell and its forces from a run with a twentieth of it", "program": "VASP 6.6.1, with our DFT code for the permittivities", "known_error": "In 34 cases in oxides and halides, of which only three were free holes, it agreed with measurement on whether a carrier traps itself."}, "notes": ["A starting distortion around a single atom was calculated for Ti and Ni, and for no other element. The ions of Ni are kept low-spin, and the method hasn't been tested on them.", "The values leave out spin–orbit coupling.", "The remaining notes are on the crystal's structure and ground state.", "In an intermetallic compound, boride, carbide or silicide of a transition metal, the gap in r²SCAN can be too wide as well as too narrow."], "structure": {"cell": {"a": 5.783, "c": 11.537}, "sites": [["Ti", "8c", 0, 0, 0.2422], ["Ni", "8d", 0.2453, 0.25, 0.125], ["Ga", "4a", 0, 0, 0], ["Sb", "4b", 0, 0, 0.5]], "relaxed_in": "r²SCAN", "starting_structure": "a calculated one from the Open Quantum Materials Database"}, "values": {"trapping_energy_eV": 0.0}, "ground_state": {"method": "r²SCAN", "program": "our DFT code", "energy_above_hull_meV_per_atom": 0, "magnetic_order": "none"}, "notes_on_the_results": {"notes": ["The supercell has 60 atoms, and its images lie 10.8 Å apart. In that cell, at one mean-value k-point, away from Γ, VASP relaxed two starting distortions with PBEsol, in which none bound the electron, and then the likeliest of them with r²SCAN. In r²SCAN, at that k-point, the undistorted cell's lowest empty orbital is 52% on Ni and 42% on Ti, counting only what lies within spheres about the atoms, which would miss much of it if it is s-like.", "No self-trapped electron was found. From the likeliest starting structure it spread too far to count as localised in both functionals, even when the forces that it exerts on the atoms were artificially increased. So the trapping energy is given as 0. A large polaron, wider than the cell, isn't ruled out."]}, "run_times": {"this_property": ["Our DFT code, r²SCAN single point (12 atoms, 75 k-points): 10 s on 4 vCPUs (AMD EPYC).", "Our DFT code, r²SCAN DFPT Γ-point phonons, permittivity and Born charges with their ground state (12 atoms, 200 k-points, further k-points of its own for the field's response): 89 s on 16 vCPUs (AMD EPYC)."]}}